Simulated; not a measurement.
{"material": "amorphous Ge₇₈Pb₂₂ oxide", "family": "optical oxide films and glasses", "design": {"base": "Ge", "second": "Pb", "second_percent": 22, "third": null, "third_percent": 0, "fourth": null, "fourth_percent": 0}, "nominal_atomic_percent": {"Ge": 28.06, "O": 64.03, "Pb": 7.91}, "method": "One cell of this glass, which learned potentials quenched from the melt and DFT then relaxed. One cell's values scatter about the glass's. Springs kept the hot anions from pairing. So fast a quench leaves more disorder than a real glass has, and the composition may really crystallise or unmix. VASP then calculated the cells in r²SCAN+rVV10 at one k-point, without spin. A cell counts as relaxed if no force is over 0.15 eV/Å. A learned potential proposes how the ions follow a strain or a field, and directions in which it slides are pinned. That can leave one cell's modulus a fifth too high. The moduli are Voigt's averages, an upper bound. Neighbours are counted within 1.32 times the cation's usual distance to its three nearest anions, and their means are over the cations. The mean bond length averages each kind of bond's median. The formation energy is from the elements' crystals and molecules, whose runs had their own cutoff and k-meshes, with no correction. The electrons' responses are plain r²SCAN's. The spectrum is of independent electrons on a finer mesh, with the empty bands raised by HSE06's shift. Tauc's line is fitted where α is 30,000 to 200,000 per cm, and no gap is given where it ends well below the cells' lowest transitions. The index is at 633 nm, from ε∞ in a finite field, with that spectrum's dispersion.", "check_against_measurements": {"summary": "Against measurements on dense films and bulk glasses of oxides and oxynitrides, this method's mean error, and its root-mean-square error in a change, were: density 1% low and 5% (45 cases); Young's modulus 18% low and 21% (29 cases); index 1% high and 3% (34 cases); dielectric constant κ 3% low and 37% (76 cases); Tauc gap 13% low and 23% (31 cases, and 1 with no value). Over amorphous materials of all sorts, they were 1% high and 2% for 50 bond lengths, and 1% high and 13% for 53 coordination numbers. No formation energy or thermal conductivity was compared.", "properties": {"density": {"bar": "met", "least_change_taken_as_resolved": "12%"}, "Young's modulus": {"bar": "missed, with an error in a change of 21% (23% among films), against a bar of 11% and 64% for predicting no change", "least_change_taken_as_resolved": "26%"}, "refractive index": {"bar": "missed, with an error in a change of 4.1% among films, against a bar of 3.5% and 19% for predicting no change", "least_change_taken_as_resolved": "7%"}, "dielectric constant κ": {"bar": "missed, with an error in a change of 37% (45% among films), against a bar of 15% and 90% for predicting no change", "least_change_taken_as_resolved": "57%"}, "Tauc gap": {"bar": "missed, with an error in a change of 23%, against a bar of 9% and 39% for predicting no change", "least_change_taken_as_resolved": "26%"}, "mean bond length": {"bar": "missed, with an error in a change of 2.7% among films, against a bar of 2% and 22% for predicting no change", "least_change_taken_as_resolved": "4%"}, "mean coordination number": {"bar": "missed, with an error in a change of 13% (15% among films), against a bar of 10% and 69% for predicting no change", "least_change_taken_as_resolved": "17%"}}}, "atoms_in_the_cell": {"Ge": 28, "O": 64, "Pb": 8}, "density_g_per_cm3": 4.938, "youngs_modulus_gpa": 42.589, "mean_coordination": 4.444, "mean_bond_length_angstrom": 2.011, "formation_energy_ev_per_atom": -1.691, "static_dielectric_constant": 8.376, "refractive_index": 1.812, "tauc_gap_ev": 4.023, "bulk_modulus_gpa": 35.435, "shear_modulus_gpa": 16.384, "electronic_dielectric_constant": 3.176, "hse06_gap_between_levels_at_gamma_ev": 4.453, "failures": [], "structure_from_the_learned_potential": {"cubic_cell_side_angstrom": 11.762, "positions_angstrom": {"Ge": [[7.281, 10.027, 6.144], [10.456, 8.916, 9.241], [2.556, 11.517, 7.846], [8.527, 9.944, 11.365], [3.226, 1.15, 1.644], [1.387, 2.28, 9.252], [10.241, 9.774, 6.34], [11.61, 0.047, 4.479], [9.778, 6.684, 5.625], [7.818, 7.39, 7.904], [2.328, 8.964, 2.952], [6.84, 7.24, 11.0], [8.395, 4.451, 4.118], [1.645, 4.523, 6.849], [4.279, 5.642, 7.776], [11.218, 2.365, 11.76], [8.518, 3.029, 1.346], [0.934, 6.073, 4.201], [6.308, 3.417, 8.136], [4.009, 3.991, 10.266], [2.888, 11.557, 4.579], [4.752, 9.109, 0.91], [11.131, 2.954, 4.866], [11.403, 6.179, 8.449], [1.189, 3.45, 2.359], [5.954, 4.695, 0.876], [9.802, 0.167, 1.764], [5.197, 0.743, 6.735]], "O": [[11.012, 1.338, 5.521], [8.978, 10.446, 1.268], [11.158, 9.727, 7.85], [5.892, 4.998, 7.421], [0.628, 3.428, 0.71], [1.578, 0.536, 9.066], [9.449, 8.451, 5.464], [6.109, 9.759, 1.809], [7.249, 10.833, 10.693], [8.156, 8.215, 11.635], [5.291, 7.915, 11.451], [4.892, 1.244, 1.075], [2.916, 9.756, 4.484], [7.831, 3.378, 8.859], [2.083, 0.786, 0.432], [7.027, 5.645, 11.617], [11.573, 2.268, 10.057], [8.423, 6.169, 4.472], [2.754, 2.653, 2.517], [10.956, 6.141, 4.339], [10.35, 11.455, 3.32], [6.819, 8.481, 6.913], [6.997, 9.987, 4.447], [0.671, 3.962, 5.423], [1.305, 9.882, 1.951], [11.459, 7.542, 9.604], [9.603, 3.722, 5.248], [1.389, 0.436, 3.803], [4.021, 7.306, 7.35], [10.149, 9.956, 10.606], [5.173, 2.982, 9.431], [3.675, 11.703, 2.898], [9.027, 4.241, 2.485], [1.307, 5.68, 8.179], [1.49, 5.09, 2.859], [8.845, 8.552, 8.699], [11.122, 6.939, 6.859], [5.707, 5.441, 2.399], [9.612, 3.064, 11.751], [6.858, 3.181, 0.897], [3.687, 8.281, 2.042], [3.397, 4.309, 7.009], [10.399, 4.934, 9.001], [4.457, 0.616, 5.148], [1.969, 5.969, 5.629], [11.537, 2.739, 3.168], [1.43, 7.722, 3.808], [6.089, 11.004, 7.006], [3.961, 10.289, 11.655], [1.108, 2.984, 7.7], [11.571, 10.296, 5.35], [3.981, 5.565, 9.513], [4.076, 0.649, 8.072], [2.534, 3.074, 10.282], [6.133, 2.188, 6.855], [4.403, 4.273, 0.171], [6.926, 3.598, 4.344], [11.028, 0.717, 0.645], [2.055, 11.733, 6.204], [6.715, 7.035, 9.24], [8.823, 10.783, 6.568], [8.55, 1.378, 1.996], [2.8, 9.842, 8.206], [8.639, 6.171, 7.025]], "Pb": [[5.308, 0.34, 10.793], [1.537, 10.505, 11.602], [6.04, 0.142, 2.91], [1.898, 8.267, 6.448], [4.873, 8.995, 8.683], [9.821, 3.023, 8.126], [4.912, 4.356, 4.129], [7.823, 8.573, 2.917]]}}, "structure_relaxed_by_dft": {"cubic_cell_side_angstrom": 11.661, "positions_angstrom": {"Ge": [[7.22, 9.913, 6.069], [10.419, 8.844, 9.19], [2.527, 11.422, 7.778], [8.438, 9.868, 11.263], [3.195, 1.119, 1.575], [1.366, 2.254, 9.164], [10.177, 9.692, 6.299], [11.543, 0.039, 4.447], [9.702, 6.596, 5.581], [7.776, 7.269, 7.838], [2.283, 8.911, 2.924], [6.783, 7.156, 10.922], [8.24, 4.418, 4.096], [1.677, 4.454, 6.758], [4.28, 5.605, 7.698], [11.092, 2.35, 11.64], [8.411, 3.025, 1.339], [0.934, 6.002, 4.159], [6.308, 3.405, 8.136], [3.953, 3.995, 10.217], [2.898, 11.491, 4.515], [4.682, 9.061, 0.863], [10.996, 2.925, 4.811], [11.371, 6.115, 8.413], [1.174, 3.407, 2.319], [5.856, 4.676, 0.946], [9.713, 0.164, 1.77], [5.174, 0.765, 6.675]], "O": [[10.9, 1.314, 5.491], [8.843, 10.369, 1.276], [11.105, 9.686, 7.805], [5.907, 4.966, 7.367], [0.598, 3.432, 0.672], [1.555, 0.503, 9.03], [9.373, 8.366, 5.441], [6.064, 9.691, 1.735], [7.178, 10.742, 10.533], [8.098, 8.135, 11.549], [5.219, 7.832, 11.332], [4.85, 1.241, 0.989], [2.907, 9.685, 4.456], [7.805, 3.397, 8.927], [1.998, 0.802, 0.393], [6.974, 5.578, 11.585], [11.431, 2.249, 9.931], [8.299, 6.14, 4.444], [2.749, 2.62, 2.483], [10.852, 6.056, 4.289], [10.267, 11.317, 3.311], [6.779, 8.362, 6.845], [6.929, 9.89, 4.368], [0.671, 3.923, 5.328], [1.245, 9.851, 1.949], [11.467, 7.499, 9.546], [9.479, 3.707, 5.221], [1.4, 0.493, 3.752], [4.024, 7.261, 7.251], [10.082, 9.891, 10.547], [5.138, 2.973, 9.412], [3.664, 11.571, 2.826], [8.919, 4.245, 2.47], [1.362, 5.577, 8.126], [1.499, 5.051, 2.796], [8.821, 8.433, 8.626], [11.067, 6.852, 6.808], [5.632, 5.437, 2.47], [9.479, 3.039, 11.623], [6.729, 3.137, 0.948], [3.626, 8.22, 1.999], [3.436, 4.23, 6.94], [10.341, 4.907, 9.012], [4.437, 0.711, 5.074], [2.013, 5.894, 5.559], [11.396, 2.698, 3.105], [1.384, 7.669, 3.778], [5.99, 10.874, 6.92], [3.885, 10.225, 11.489], [1.132, 2.903, 7.579], [11.524, 10.169, 5.297], [3.973, 5.559, 9.441], [4.028, 0.7, 7.999], [2.48, 3.073, 10.211], [6.199, 2.144, 6.877], [4.293, 4.292, 0.236], [6.794, 3.517, 4.316], [10.911, 0.692, 0.609], [2.045, 0.002, 6.134], [6.663, 6.931, 9.169], [8.748, 10.7, 6.509], [8.479, 1.389, 2.037], [2.789, 9.751, 8.137], [8.604, 6.028, 6.984]], "Pb": [[5.261, 0.384, 10.6], [1.455, 10.404, 11.472], [6.048, 0.157, 2.837], [1.889, 8.221, 6.39], [4.862, 8.923, 8.638], [9.736, 3.036, 8.062], [4.746, 4.245, 4.114], [7.742, 8.431, 2.867]]}}, "run_times": ["melt and quench on the learned potential PET-MAD-S 1.6 (with VASP's single points, to correct its pressure), 6 runs (100 atoms): 8,330 to 11,975 s each on 4 vCPUs (AMD EPYC, Intel Xeon).", "r²SCAN+rVV10 relaxation in VASP, 6 runs (100 atoms): 1,233 to 4,257 s each on 16 vCPUs (AMD EPYC, Intel Xeon).", "r²SCAN response to a field in VASP, 4 runs (100 atoms): 1,482 to 4,002 s each on 16 vCPUs (AMD EPYC, Intel Xeon).", "r²SCAN response to a field in VASP (again, by damped steps, as the Born charges had missed their sum rule), 2 runs (100 atoms): 2,643 to 4,810 s each on 16 vCPUs (AMD EPYC, Intel Xeon).", "r²SCAN+rVV10 force constants in VASP, 4 runs (100 atoms): 1,239 to 1,872 s each on 16 vCPUs (AMD EPYC).", "r²SCAN+rVV10 elastic constants in VASP, 6 runs (100 atoms): 1,847 to 4,219 s each on 16 vCPUs (AMD EPYC, Intel Xeon).", "HSE06 levels in VASP, 4 runs (100 atoms): 312 to 460 s each on 16 vCPUs (Intel Xeon).", "r²SCAN optical spectrum in VASP, 4 runs (100 atoms): 951 to 1,465 s each on 16 vCPUs (AMD EPYC, Intel Xeon)."]}